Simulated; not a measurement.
{"formula": "La2Pt7", "space_group": "R-3m", "property": "plasma frequency and Fermi velocity", "method": {"name": "r²SCAN", "program": "Our DFT code and BoltzTraP2 26.3.1", "known_error": "In our tests on 28 metals, its plasma frequencies missed the measured ones by 13% in the median and were mostly too high, most of all in the magnets Fe and FeSn, at 1.7 and 2.6 times the measured."}, "notes": ["BoltzTraP2 interpolated the bands from 1344 irreducible k-points. The sums over the Fermi surface are at 300 K, without spin–orbit coupling. The plasma frequency is Drude's, unscreened. All electrons are taken to have one mean free path λ, which isn't calculated. Correlations that make electrons heavier are left out."], "structure": {"cell": {"a": 5.462, "c": 39.988}, "sites": [["La", "6c", 0, 0, 0.3528], ["La", "6c", 0, 0, 0.45], ["Pt", "3a", 0, 0, 0], ["Pt", "6c", 0, 0, 0.1117], ["Pt", "6c", 0, 0, 0.222], ["Pt", "9d", 0.5, 0, 0.5], ["Pt", "18h", 0.1651, 0.8349, 0.7226]], "relaxed_in": "r²SCAN", "starting_structure": "a calculated one from the Alexandria database"}, "values": {"plasma_frequency_eV": 2.42, "rms_fermi_velocity_1e5_m_per_s": 2.19, "resistivity_times_mean_free_path_1e-16_ohm_m2": 21.4, "lowest_plasma_frequency_eV": 2.18, "highest_plasma_frequency_eV": 2.53, "resistivity_times_mean_free_path_along_best_axis_1e-16_ohm_m2": 20.1, "resistivity_times_mean_free_path_along_worst_axis_1e-16_ohm_m2": 24.8}, "ground_state": {"method": "r²SCAN", "program": "our DFT code", "energy_above_hull_meV_per_atom": 0, "magnetic_order": "none"}, "notes_on_the_results": {"notes": ["The plasma frequency is 2.53 eV in the ab plane and 2.18 along c, with a root mean square of 2.42. On their own k-mesh, these sums have 0.90 states per eV and atom at the Fermi level.", "The resistivity times λ is 20.1 × 10⁻¹⁶ Ω m² in the ab plane and 24.8 along c, with a harmonic mean of 21.4.", "The remaining notes are on the crystal's structure and ground state.", "An estimate puts this formula's other structure higher. It rests on a stored DFT result in VASP's r²SCAN, shifted by a fit to the scale of our DFT code's r²SCAN. Only the shift depends on a structure that a learned potential relaxed."]}, "run_times": {"this_property": ["Our DFT code, r²SCAN single point with band energies, 11 runs (18 atoms, 147 k-points): from 11 s (bands at 42 k-points) to 72 s (bands at 448 k-points) on 16 vCPUs, summing to 8.1 min.", "BoltzTraP2, band interpolation and Boltzmann transport, 5 runs (18 atoms, 12 bands): from 4 s (42 irreducible k-points) to 16 s (1,344 irreducible k-points) on 4 vCPUs (AMD EPYC), summing to 35 s.", "Together these used 2.2 vCPU-hours."]}}